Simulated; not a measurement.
{"formula": "Sc4As3Te", "space_group": "Cmmm", "property": "shifts of the vibrations at Γ with pressure", "method": {"name": "harmonic modes at Γ, from force constants by perturbation theory in r²SCAN, in cells with 2% less and more volume, with the shape and atoms relaxed", "program": "The DFT code, with our own scripts for the modes and their slopes", "known_error": "In our only test on a metal, Sb, the slope was nearly twice the measured one, while in 14 insulators without moments, half of 62 measured slopes, all under 10 cm⁻¹ per GPa, were met within 0.4."}, "notes": ["A Grüneisen parameter is −d ln ν/d ln V, and a slope is that times the frequency over the bulk modulus, both at zero pressure and 0 K.", "In our tests, two codes' Grüneisen parameters differed by up to 0.15 for lines above 170 cm⁻¹, and mostly by up to 0.4 for those from 90 to 150, and none under 90 was compared. For a line near 90 cm⁻¹ that pressure softens fast, they were −5.9 and −4.4.", "In our tests on 20 non-magnetic metals in r²SCAN, 1.5 times the k-points along each axis changed the highest line's Grüneisen parameter by 3% or less in 18, and by 10 and 14% in the other two.", "The k-points can move a metal's low modes far: in our tests a denser mesh raised one by half in one metal, and made a large imaginary one real in another.", "The values leave out spin–orbit coupling."], "caution": "Some of these results are doubtful; see the notes after them.", "values": {"highest_mode_slope_cm-1_per_GPa": 4.0, "highest_mode_gruneisen_parameter": 1.23, "least_gruneisen_parameter_of_modes_from_50_cm-1": 0.4, "modes": [{"frequency_cm-1": 96, "symmetry": "B1u", "allowed_in": "infrared", "gruneisen_parameter": 0.6, "slope_cm-1_per_GPa": 0.6, "kinetic_energy_and_motion": "As 35%, Te 34%, Sc 31%"}, {"frequency_cm-1": 97, "symmetry": "B3u", "allowed_in": "infrared", "gruneisen_parameter": 0.5, "slope_cm-1_per_GPa": 0.5, "kinetic_energy_and_motion": "As 39%, Sc 34%, Te 27%"}, {"frequency_cm-1": 111, "symmetry": "B2u", "allowed_in": "infrared", "gruneisen_parameter": 0.4, "slope_cm-1_per_GPa": 0.5, "kinetic_energy_and_motion": "Sc 39%, Te 37%, As 24%"}, {"frequency_cm-1": 146, "symmetry": "B1g", "allowed_in": "Raman", "gruneisen_parameter": 2.8, "slope_cm-1_per_GPa": 4.8, "kinetic_energy_and_motion": "Sc 100%; stretches Sc–As"}, {"frequency_cm-1": 150, "symmetry": "B1u", "allowed_in": "infrared", "gruneisen_parameter": 1.7, "slope_cm-1_per_GPa": 2.9, "kinetic_energy_and_motion": "As 47%, Te 39%"}, {"frequency_cm-1": 152, "symmetry": "B3u", "allowed_in": "infrared", "gruneisen_parameter": 1.8, "slope_cm-1_per_GPa": 3.1, "kinetic_energy_and_motion": "As 75%, Te 21%"}, {"frequency_cm-1": 153, "symmetry": "B3g", "allowed_in": "Raman", "gruneisen_parameter": 2.6, "slope_cm-1_per_GPa": 4.6, "kinetic_energy_and_motion": "Sc 100%; stretches Sc–As"}, {"frequency_cm-1": 154, "symmetry": "Au", "allowed_in": "neither Raman nor infrared", "gruneisen_parameter": 1.7, "slope_cm-1_per_GPa": 3.1, "kinetic_energy_and_motion": "As 100%"}, {"frequency_cm-1": 157, "symmetry": "B2u", "allowed_in": "infrared", "gruneisen_parameter": 1.5, "slope_cm-1_per_GPa": 2.8, "kinetic_energy_and_motion": "As 71%, Te 20%"}, {"frequency_cm-1": 187, "symmetry": "B3u", "allowed_in": "infrared", "gruneisen_parameter": 1.36, "slope_cm-1_per_GPa": 3.0, "kinetic_energy_and_motion": "As 69%, Te 24%"}, {"frequency_cm-1": 191, "symmetry": "B2u", "allowed_in": "infrared", "gruneisen_parameter": 1.34, "slope_cm-1_per_GPa": 3.0, "kinetic_energy_and_motion": "As 80%"}, {"frequency_cm-1": 204, "symmetry": "B2g", "allowed_in": "Raman", "gruneisen_parameter": 1.85, "slope_cm-1_per_GPa": 4.4, "kinetic_energy_and_motion": "Sc 100%"}, {"frequency_cm-1": 207, "symmetry": "B2u", "allowed_in": "infrared", "gruneisen_parameter": 2.49, "slope_cm-1_per_GPa": 6.0, "kinetic_energy_and_motion": "As 52%, Sc 47%; stretches Sc–As"}, {"frequency_cm-1": 208, "symmetry": "B1u", "allowed_in": "infrared", "gruneisen_parameter": 2.42, "slope_cm-1_per_GPa": 5.9, "kinetic_energy_and_motion": "Sc 59%, As 40%; stretches Sc–As"}, {"frequency_cm-1": 208, "symmetry": "B3u", "allowed_in": "infrared", "gruneisen_parameter": 2.45, "slope_cm-1_per_GPa": 5.9, "kinetic_energy_and_motion": "Sc 58%, As 41%; stretches Sc–As"}, {"frequency_cm-1": 209, "symmetry": "Ag", "allowed_in": "Raman", "gruneisen_parameter": 1.87, "slope_cm-1_per_GPa": 4.6, "kinetic_energy_and_motion": "Sc 100%"}, {"frequency_cm-1": 249, "symmetry": "B1g", "allowed_in": "Raman", "gruneisen_parameter": 1.26, "slope_cm-1_per_GPa": 3.7, "kinetic_energy_and_motion": "Sc 100%; stretches Sc–As"}, {"frequency_cm-1": 259, "symmetry": "B3u", "allowed_in": "infrared", "gruneisen_parameter": 1.77, "slope_cm-1_per_GPa": 5.3, "kinetic_energy_and_motion": "Sc 63%, As 33%; stretches Sc–As"}, {"frequency_cm-1": 262, "symmetry": "B2u", "allowed_in": "infrared", "gruneisen_parameter": 1.9, "slope_cm-1_per_GPa": 5.8, "kinetic_energy_and_motion": "Sc 64%, As 30%; stretches Sc–As"}, {"frequency_cm-1": 263, "symmetry": "B1u", "allowed_in": "infrared", "gruneisen_parameter": 1.75, "slope_cm-1_per_GPa": 5.4, "kinetic_energy_and_motion": "Sc 62%, As 35%; stretches Sc–As"}, {"frequency_cm-1": 281, "symmetry": "Ag", "allowed_in": "Raman", "gruneisen_parameter": 1.23, "slope_cm-1_per_GPa": 4.0, "kinetic_energy_and_motion": "Sc 100%"}], "bulk_modulus_GPa": 86, "percent_change_of_axes_for_1_percent_of_volume": {"a": 0.33, "b": 0.34, "c": 0.33}}, "structure": {"cell": {"a": 7.914, "b": 11.142, "c": 3.931}, "sites": [["Sc", "4g", 0.2698, 0, 0], ["Sc", "4j", 0, 0.2591, 0.5], ["As", "2c", 0.5, 0, 0.5], ["As", "4e", 0.25, 0.25, 0], ["Te", "2d", 0, 0, 0.5]], "relaxed_in": "r²SCAN", "starting_structure": "a calculated one from the Alexandria database"}, "ground_state": {"method": "r²SCAN", "program": "dft", "energy_above_hull_meV_per_atom": 36, "magnetic_order": "none"}, "notes_on_the_results": {"notes": ["If it's really a metal, free electrons largely hide the infrared lines.", "A separate calculation of its harmonic spectrum, by frozen waves, found no imaginary mode at its own wavevectors.", "The remaining notes are on the crystal's structure and ground state.", "Another structure of this formula, one built by analogy with a form of Sc₄P₃Te, in space group P6_3/mmc, lies 35 meV per atom below the crystal."]}, "run_times": {"this_property": ["r²SCAN relaxation in a fixed cell, 6 runs (8 atoms, 540 k-points): from 10 s (1 step) to 41 s (3 steps) on 16 vCPUs (Intel Xeon), summing to 2.1 min.", "r²SCAN DFPT Γ-point phonons with their ground state, 3 runs (8 atoms, 540 k-points): 8.7 to 16 min each on 16 vCPUs, summing to 40 min.", "Together these used 11 vCPU-hours."]}}